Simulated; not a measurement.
{"formula": "CuNi3O6", "space_group": "Cmmm", "property": "plasma frequency and Fermi velocity", "method": {"name": "r²SCAN+U (U = 3 eV on Cu and 2.4 eV on Ni)", "program": "The DFT code and BoltzTraP2 26.3.1", "known_error": "In our tests on 28 metals, its plasma frequencies missed the measured ones by 13% in the median and were mostly too high, most of all in the magnets Fe and FeSn, at 1.7 and 2.6 times the measured."}, "notes": ["BoltzTraP2 interpolated the bands from 961 irreducible k-points. The sums over the Fermi surface are at 300 K, without spin–orbit coupling. The plasma frequency is Drude's, unscreened. All electrons are taken to have one mean free path λ, which isn't calculated. Correlations that make electrons heavier are left out.", "These figures depend on the U, and this method can leave a real Mott insulator metallic.", "These are the figures of the magnetic order that is given, and can change much with that order.", "The remaining notes are on the crystal's structure and ground state.", "r²SCAN+U can choose the wrong magnetic order, or give one to a crystal that really has none."], "caution": "The crystal's structure or ground state is in some doubt; see the notes after the results.", "structure": {"cell": {"a": 6.881, "b": 9.386, "c": 2.846}, "sites": [["Cu", "2a", 0, 0, 0], ["Ni", "2b", 0.5, 0, 0], ["Ni", "4f", 0.25, 0.25, 0.5], ["O", "4j", 0, 0.1522, 0.5], ["O", "8p", 0.1929, 0.3711, 0]], "relaxed_in": "r²SCAN+U (U = 3 eV on Cu and 2.4 eV on Ni)", "starting_structure": "a calculated one from the Open Quantum Materials Database"}, "values": {"plasma_frequency_eV": 1.61, "rms_fermi_velocity_1e5_m_per_s": 2.82, "resistivity_times_mean_free_path_1e-16_ohm_m2": 58.5, "lowest_plasma_frequency_eV": 0.55, "highest_plasma_frequency_eV": 2.02, "resistivity_times_mean_free_path_along_best_axis_1e-16_ohm_m2": 36.8, "resistivity_times_mean_free_path_along_worst_axis_1e-16_ohm_m2": 384, "spin_polarisation_of_current_percent": -96}, "ground_state": {"method": "r²SCAN+U", "program": "dft", "energy_above_hull_meV_per_atom": 144, "magnetic_order": "ferrimagnetic"}, "notes_on_the_results": {"notes": ["The plasma frequency is 2.02 eV along c, 1.85 along a and 0.55 along b, with a root mean square of 1.61.", "The resistivity times λ is 36.8 × 10⁻¹⁶ Ω m² along c, 46.5 along a and 384 along b, with a harmonic mean of 58.5.", "The mean plasma frequency is 0.22 eV for the majority spin and 1.60 eV for the minority spin, which add in squares. In these sums the two spins have 0.02 and 0.10 states per eV and atom, with root-mean-square velocities of 0.96 and 3.07 × 10⁵ m/s. With one relaxation time, the current's spin polarisation is 96%, in favour of the minority spin.", "The remaining notes are on the crystal's structure and ground state.", "The crystal comes out as a metal with its U, which suits insulators: a U favours moments, and an order of charges or orbitals that would open a gap can be missed."]}, "run_times": {"this_property": ["r²SCAN+U single point with band energies, 6 runs (10 atoms, 882 k-points, spin-polarised): from 18 s (bands at 144 k-points) to 26 s (bands at 368 k-points) on 16 vCPUs (AMD EPYC), summing to 2.2 min.", "BoltzTraP2, band interpolation and Boltzmann transport, 3 runs (10 atoms, 5 bands): from 4 s (144 irreducible k-points) to 7 s (961 irreducible k-points) on 4 vCPUs (AMD EPYC), summing to 16 s.", "Together these used 36 vCPU-minutes."]}}